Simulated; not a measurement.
{"formula": "K2ThF7", "space_group": "C2/c", "property": "relaxed structure and formation energy", "method": {"name": "r²SCAN", "program": "our DFT code", "known_error": "On oxides and halides in our tests, it missed measured formation enthalpies by 0.07 eV per atom and volumes by 1% on average. Its competing phases and elements may have used any of our builds. Put on one zero, their energies agreed within 0.13 meV per atom in nine of ten, but about one magnetic run in fifty ended in another state."}, "notes": ["A learned potential took the relaxation's first steps, and DFT finished it. No distortion of lower symmetry was looked for, except any that an order of spins or orbitals brings, so the crystal may be unstable against one.", "The values with spin–orbit coupling rest on a further run, with no atom moved and the spins started along c. All the others leave it out. In our tests on ThN and ThTe, the coupling raised the formation energy by 0.01 eV per atom in our DFT code, but by 0.06 and 0.03 in VASP.", "The hull is built from a list of measured and predicted phases of these elements, in the same method. Most of those were relaxed by a learned potential and then loosely by DFT, which in a few left the potential's cell as it was.", "In our tests the cohesive energies of Th to Cm missed by up to 1 eV per atom.", "A label such as F1 counts that element's sites, in the structure's order.", "The formation energy is relative to bcc K, fcc Th and F₂ molecules.", "Our list of phases has no other structure of this formula, so none was compared.", "Thorium has no stable isotope, so this crystal is radioactive.", "Where the moments lie on non-metals, the gap in r²SCAN can be far narrower than a hybrid functional's.", "With spin–orbit coupling a gap in r²SCAN is usually too narrow, so it needn't be nearer the real one than the gap without.", "r²SCAN can choose the wrong magnetic order, or give one to a crystal that really has none."], "caution": "Some of these results are doubtful; see the notes after them.", "structure": {"cell": {"a": 14.006, "b": 6.775, "c": 8.153, "beta": 126.89}, "sites": [["K", "8f", 0.1637, 0.0233, 0.2282], ["Th", "4e", 0, 0.5098, 0.25], ["F", "4e", 0, 0.8427, 0.25], ["F", "8f", 0.0952, 0.3922, 0.1033], ["F", "8f", 0.1214, 0.264, 0.4535], ["F", "8f", 0.2097, 0.3581, 0.8994]], "relaxed_in": "r²SCAN", "before_relaxation": {"source": "a guess, made by putting other elements into another crystal's structure, and relaxing or resizing it with learned potentials", "space_group": "C2/c", "cell": {"a": 13.835, "b": 6.797, "c": 8.119, "beta": 124.58}, "sites": [["K", "8f", 0.1756, 0.0071, 0.2483], ["Th", "4e", 0, 0.518, 0.25], ["F", "4e", 0, 0.8572, 0.25], ["F", "8f", 0.0789, 0.3628, 0.0773], ["F", "8f", 0.121, 0.2672, 0.4504], ["F", "8f", 0.1856, 0.3818, 0.865]]}}, "values": {"formation_energy_eV_per_atom": -3.481, "energy_above_hull_meV_per_atom": 28, "cohesive_energy_eV_per_atom": 4.86, "band_gap_eV": 1.46, "gap_is_direct": true, "least_direct_gap_eV": 1.46, "density_g_per_cm3": 4.76, "volume_Å3_per_atom": 15.47, "magnetic_order": "ferromagnetic", "kind_of_order_is_decided_in_this_method": false, "net_moment_μB_per_formula_unit": 1.0, "formation_energy_with_spin_orbit_eV_per_atom": -3.482, "band_gap_with_spin_orbit_eV": 1.34, "dimensions_of_bonding": 3, "is_polar": false, "nearest_neighbours_Å": {"F–F": 1.97, "Th–F": 2.24, "K–F": 2.65}, "neighbours": {"K": "10 F at 2.65 to 3.25 Å [1 more F at 3.70 Å]", "Th": "9 F at 2.24 to 2.57 Å", "F1": "1 Th at 2.26 Å and 4 K (2 at 2.70 and 2 at 3.25 Å)", "F2": "2 Th at 2.40 and 2.43 Å and 2 K at 2.65 and 2.92 Å", "F3": "1 Th at 2.24 Å and 3 K (1 at 2.75, 1 at 2.77 and 1 at 2.91 Å)", "F4": "1 F at 1.97 Å, 1 Th at 2.57 Å and 3 K (1 at 2.66, 1 at 2.67 and 1 at 2.82 Å)"}, "shortest_distances_of_other_pairs_Å": {"K–K": 3.81}, "lowest_mixture_of_other_formulas": [{"formula": "K2ThF6", "space_group": "P-62m", "share_of_atoms": 0.9, "formation_energy_eV_per_atom": -3.894, "structure_is_from": "the Materials Project"}, {"formula": "F2", "space_group": "C2/c", "share_of_atoms": 0.1, "formation_energy_eV_per_atom": -0.048, "structure_is_from": "the Materials Project"}], "energy_above_that_mixture_meV_per_atom": 28}, "notes_on_the_results": {"notes": ["The lowest orders that were compared lie within 1 meV per magnetic atom of each other, so in this method the crystal would order only below about 10 K, if at all, unless other pairs of spins couple more strongly.", "Through its 9 F, Th shares edges with 2 Th. That count leaves out K.", "The magnetic order is undecided, since the lowest states are too close to rank with confidence.", "The gap depends on the order: in r²SCAN and on the same k-points, another state, with opposed spins and no net moment, has a gap that is 0.09 eV wider.", "The band gap is direct, at a point near k = (0, 0.19, 0). Both edges of the gap belong to the minority spin. Here k is in the reciprocal axes of the conventional cell."]}, "run_times": {"relaxation_and_ground_state": ["The learned potential PET-MAD, first guess at the structure, which DFT may not use (20 atoms): 9 s on 4 vCPUs (Intel Xeon).", "Our DFT code, r²SCAN single point, 5 runs (20 atoms): from 15 s (36 k-points, light settings) to 38 s (36 k-points, spin-polarised) on 4 vCPUs (Intel Xeon), summing to 1.9 min.", "Our DFT code, r²SCAN single point, 9 runs (spin-polarised): from 7 s (20 atoms, 36 k-points, light settings) to 34 s (40 atoms, 25 k-points, light settings) on 16 vCPUs (Intel Xeon), summing to 3.0 min.", "Our DFT code, r²SCAN relaxation (20 atoms, 135 k-points, spin-polarised, 10 steps): 72 s on 16 vCPUs (Intel Xeon).", "Our DFT code, r²SCAN single point, 2 runs (20 atoms, 36 k-points, spin-polarised, light settings): 1.7 to 2.8 min each on 4 vCPUs (Intel Xeon).", "Our DFT code, r²SCAN single point, 4 runs (spin-polarised, light settings): from 17 s (20 atoms, 36 k-points) to 80 s (40 atoms, 18 k-points) on 16 vCPUs (Intel Xeon), summing to 2.7 min.", "Our DFT code, r²SCAN single point with band energies, 4 runs (20 atoms, spin-polarised): from 10 s (24 k-points, bands at 20 k-points) to 38 s (135 k-points, bands at 61 k-points) on 16 vCPUs (Intel Xeon), summing to 1.7 min.", "Our DFT code, r²SCAN+SOC single point with band energies, 2 runs (20 atoms, 24 k-points): 25 s (with a search for the band edges over many further k-points) and 41 s (bands at 20 k-points) on 16 vCPUs (Intel Xeon).", "Together these used 3.0 vCPU-hours."]}}